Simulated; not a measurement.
{"formula": "C12H10O16Tb2", "space_group": "P-1", "property": "band gap under pressure", "method": {"name": "r²SCAN+rVV10, from cells of slightly less and more volume with the shape and atoms relaxed, at 0 K", "program": "our DFT code", "known_error": "In our tests of r²SCAN on nine mostly stiff crystals without moments, the gap's dE/d ln V was on average 1.0 eV from the measured one and its dE/dP 7 meV per GPa, though a soft crystal's error per GPa can be many times that; none of those tests used our PAW files with 4f in the core."}, "notes": ["With 4f held in the core, the band edges are those of the other electrons, and the real crystal may have a 4f level between them.", "The remaining notes are on the crystal's structure and ground state.", "Tb is calculated as trivalent, with its 4f electrons held in the core, so their moment and levels are left out. Its PAW file is pslibrary's, regenerated with an added f projector that was set by agreement with VASP.", "Tb's filled 4f level can really lie above the anions' bands, and narrow the gap greatly.", "The gap in r²SCAN+rVV10 is usually too narrow, unless a real 4f level lies inside it."], "caution": "Some of these results are doubtful; see the notes after them.", "values": {"gap_slope_with_pressure_meV_per_GPa": null, "gap_slope_with_log_volume_eV": null, "least_direct_gap_slope_with_log_volume_eV": 0.16, "hydrostatic_bulk_modulus_GPa": 36.9}, "structure": {"cell": {"a": 6.021, "b": 8.557, "c": 8.891, "alpha": 110.44, "beta": 111.49, "gamma": 90.73}, "sites": [["Tb", "2i", 0.194, 0.1465, 0.3134], ["H", "2i", 0.0155, 0.163, 0.6005], ["H", "2i", 0.1716, 0.7738, 0.5361], ["H", "2i", 0.2882, 0.8643, 0.9708], ["H", "2i", 0.2499, 0.518, 0.1703], ["H", "2i", 0.3133, 0.7759, 0.7888], ["C", "2i", 0.1808, 0.2068, 0.9353], ["C", "2i", 0.3521, 0.3558, 0.9697], ["C", "2i", 0.3627, 0.5104, 0.0975], ["C", "2i", 0.3871, 0.5355, 0.5097], ["C", "2i", 0.4918, 0.3446, 0.8715], ["C", "2i", 0.4925, 0.8198, 0.2585], ["O", "2i", 0.0228, 0.8229, 0.5107], ["O", "2i", 0.0413, 0.1227, 0.7783], ["O", "2i", 0.1796, 0.1732, 0.0611], ["O", "2i", 0.2017, 0.8188, 0.8434], ["O", "2i", 0.1907, 0.439, 0.4263], ["O", "2i", 0.4174, 0.9346, 0.2023], ["O", "2i", 0.46, 0.1703, 0.589], ["O", "2i", 0.4237, 0.6895, 0.6094]], "relaxed_in": "r²SCAN+rVV10", "starting_structure": "a measured one from the Crystallography Open Database"}, "ground_state": {"method": "r²SCAN+rVV10", "program": "our DFT code", "energy_above_hull_meV_per_atom": 86, "band_gap_eV": 3.64, "magnetic_order_without_4f_moments": "none"}, "notes_on_the_results": {"notes": ["With 2% less and more volume (steps of 0.02 in ln V), and the shape and atoms relaxed, the pressure changes by +0.78 and −0.70 GPa, which is a bulk modulus of 36.9 GPa. Each 1% of volume changes a by 0.66%, b by 0.22% and c by 0.05%, and the angles too.", "The r²SCAN+rVV10 gap changes by −35 meV when squeezed and by +22 meV when stretched. Those make no single slope. The squeezed side alone gives a dE/d ln V of 1.74 eV and the stretched side 1.10, and neither counts as a result.", "The least direct gap changes by −3 meV when squeezed and by +4 meV when stretched, so its dE/d ln V is 0.16 eV and its dE/dP is −4.4 meV per GPa.", "A slope of under 1 eV in the volume is within the method's error, so even its sign is unsure."]}, "run_times": {"this_property": ["Our DFT code, r²SCAN+rVV10 relaxation in a fixed cell, 11 runs (40 atoms, 120 k-points): from 46 s (4 steps) to 76 s (7 steps) on 16 vCPUs (AMD EPYC), summing to 11 min.", "Our DFT code, r²SCAN+rVV10 single point with band energies, 3 runs (40 atoms, 36 k-points, bands at 77 k-points): 17 to 19 s each on 16 vCPUs (AMD EPYC), summing to 54 s.", "Together these used 3.1 vCPU-hours."]}}